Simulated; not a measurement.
{"formula": "Ga7AlO12", "space_group": "P-1", "property": "point defect", "of": {"defect": "Cr on Ga's site", "site": ["Ga", "2i", 0.0935, 0.0899, 0.7048]}, "method": {"name": "r²SCAN supercell at one k-point, searched from several starting structures in PBEsol, corrected for its size, and set against HSE06's band edges", "program": "VASP 6.6.1, with our DFT code for the band edges and the permittivity, and pydefect 0.10.1 for the correction", "known_error": "Twenty-nine levels of Ti to Cu, nearly all in tetrahedral semiconductors, were 0.2 eV from measured ones on average, but both in gaps of over 3.5 eV were 0.8 too high; formation energies were 0.5 eV off for Schottky and Frenkel pairs, nearly all in halides, and a like calculation of neutral oxygen vacancies was 0.8 eV off."}, "notes": ["The remaining notes are on the crystal's structure and ground state.", "The gap in r²SCAN is typically 20 to 30% too narrow, by our tests."], "caution": "Some of these results are doubtful; see the notes after them.", "values": {"host_band_gap_eV": 4.38, "stable_charges": [3, 2, 1, 0], "transition_levels": [{"charges": "+3/+2", "above_valence_band_eV": 0.58, "below_conduction_band_eV": 3.8}, {"charges": "+2/+1", "above_valence_band_eV": 1.36, "below_conduction_band_eV": 3.02}, {"charges": "+1/0", "above_valence_band_eV": 3.03, "below_conduction_band_eV": 1.35}], "formation_energy_with_fermi_level_at_valence_band_top_eV": {"+3": -3.38, "+2": -2.8, "+1": -1.44, "0": 1.59, "-1": 6.15}, "formation_energy_with_fermi_level_in_mid_gap_eV": 0.75, "growth_for_these_energies": {"favours_the_defect": "most", "chemical_potentials_from_elements_at_0_K_eV": {"Cr": -4.44, "Ga": -3.57}, "in_equilibrium_with": ["solid Al₂O₃ from the Materials Project", "solid Cr₂O₃ from the Materials Project"]}, "unpaired_electrons": {"+3": 0, "+2": 1, "+1": 2, "0": 3}, "capture_of_a_carrier": {"charge_before": 2, "captures": "electron", "zero_phonon_line_eV": 3.02, "relaxation_energy_eV": 0.99, "mean_phonon_energy_meV": 87, "huang_rhys_factor": 11.5, "classical_barrier_to_nonradiative_capture_eV": 1.03, "emission_peak_if_radiative_eV": 2.03, "emission_width_at_300_K_eV": 0.72}}, "structure": {"cell": {"a": 7.48, "b": 7.593, "c": 8.363, "alpha": 72.73, "beta": 75.3, "gamma": 67.4}, "sites": [["Ga", "2i", 0.0273, 0.291, 0.2881], ["Ga", "2i", 0.0935, 0.0899, 0.7048], ["Ga", "2i", 0.1635, 0.6586, 0.0444], ["Ga", "2i", 0.2259, 0.4576, 0.4614], ["Ga", "2i", 0.2768, 0.0415, 0.0368], ["Ga", "2i", 0.3427, 0.8434, 0.4545], ["Ga", "2i", 0.4102, 0.4113, 0.7969], ["Al", "2i", 0.4709, 0.21, 0.2102], ["O", "2i", 0.0376, 0.3103, 0.5267], ["O", "2i", 0.0516, 0.276, 0.0557], ["O", "2i", 0.1235, 0.8831, 0.618], ["O", "2i", 0.1249, 0.8677, 0.1315], ["O", "2i", 0.197, 0.4721, 0.6954], ["O", "2i", 0.2207, 0.4358, 0.2195], ["O", "2i", 0.2924, 0.0622, 0.2753], ["O", "2i", 0.3099, 0.0189, 0.8047], ["O", "2i", 0.3752, 0.6338, 0.3697], ["O", "2i", 0.3802, 0.6229, 0.878], ["O", "2i", 0.4496, 0.2231, 0.4359], ["O", "2i", 0.4619, 0.1936, 0.9779]], "relaxed_in": "r²SCAN", "starting_structure": "an ordered model of a disordered alloy, made by putting other elements into a structure from the Materials Project or the Crystallography Open Database and relaxing it with the learned potential PET-OMat"}, "ground_state": {"method": "r²SCAN", "program": "our DFT code", "energy_above_hull_meV_per_atom": 2, "magnetic_order": "none"}, "notes_on_the_results": {"notes": ["Charges from +3 to −1 were calculated, in a supercell of 120 atoms whose images lie 9.7 Å apart. There, at one mean-value k-point, away from Γ, VASP relaxed 31 defect structures with PBEsol, and then, with r²SCAN, the best at each charge that the defect held. A relaxation stops, often at its first step in the second functional, once it is predicted to gain under 4 meV more in the first or 8 meV in the second, and that gain is counted. One that runs out of steps may have up to 50 meV left. The size correction (after Kumagai and Oba) uses a static permittivity of 9.6 to 12.1 by axis. Of three sites it is on the one that is lowest at a charge of +3, by 0.03 and 1.26 eV in PBEsol. Its other charges were started only there, and on another site its levels may differ. Of the seven sites that Ga has, only three were calculated.", "Aligned by the mean electrostatic potential, HSE06's valence-band top lies 0.85 eV below r²SCAN's, and its conduction-band bottom 0.31 eV above r²SCAN's, whose gap is 3.21 eV with the supercell's settings. Unless it is said below, a deep level stays put while those edges move, so its depth changes by that edge's shift.", "No negative state was found to be stable in the gap (though the crossing (0/−1) lies only 0.18 eV inside the conduction band).", "At a charge of +3, it has 4 O at 1.66 Å, where Ga had 4 O at 1.83 to 1.87 Å. At a charge of +2, with one unpaired electron and 89% of the atoms' spin on one Cr, it has 4 O at 1.70 to 1.72 Å, where Ga had 4 O at 1.83 to 1.87 Å. At a charge of +1, with two unpaired electrons and 94% of the atoms' spin on one Cr, it has 4 O at 1.76 to 1.80 Å, where Ga had 4 O at 1.83 to 1.87 Å. At a charge of 0, with three unpaired electrons and 95% of the atoms' spin on one Cr, it has 4 O at 1.85 to 1.91 Å, where Ga had 4 O at 1.83 to 1.87 Å.", "These energies put the crystal 2 meV per atom above its competing phases of other formulas, which is within the functional's error, so it is taken as level with them, which narrows the chemical potentials' range or fixes them.", "At a charge of +2 the defect can capture an electron from the conduction-band bottom, which frees 3.02 eV. The atoms then move, by 1.5 amu^½ Å in mass-weighted distance, and give 0.99 eV to phonons, so the emission peaks at 2.03 eV. Of that relaxation, 0.31 eV is the correction for the cell's size, mostly for the ions' polarisation beyond it. The motion and its forces are only those within the cell. By the forces that set off that motion, the phonons' mean energy is 87 meV, and so the Huang–Rhys factor is 11. That makes the band 0.69 eV wide at half its height in the cold, and 0.72 eV at 300 K. The two states' parabolas cross 1.0 eV up, which is the classical barrier to capture without light. Any error in HSE06's gap passes into these energies. Stiff modes rule the phonons' mean energy, so the Huang–Rhys factor is a lower bound. This isn't the light of a transition within Cr's own d or f shells, which wasn't calculated. In our tests in GaN, this method's emission peaks were 0.15 to 0.9 eV too low.", "At a charge of +1 and −1 at least one starting structure didn't settle, or rearranged the whole cell, and is left out. Where Cr has a partly filled d or f shell, its levels are less sure, since r²SCAN misplaces such a shell.", "O₂ is taken as no richer than at 1000 K and 1 bar, and all else is at 0 K. With the Fermi level less than 1.44 eV above the valence-band top its energy is below zero, so it would form until it had pushed the Fermi level back.", "The size correction reaches 1.5 eV, so the energy at a charge of +3 is less sure. The level (+3/+2) lies inside r²SCAN's own valence band, and would leave the gap if it moved with that edge to HSE06's. By this method, the last hole at a charge of +3 is bound hardly more deeply, if at all, than one that traps itself in the perfect crystal, which gains 0.63 eV with its self-interaction avoided. So it may belong or pass to the host, and that charge may not be stable. Only the nearest neighbours are listed, so longer bonds may be left out. HSE06 often makes so wide a gap too narrow, by a few tenths of an eV or, in the widest, by over 2 eV, so levels may lie further from one edge or both than is given, and one just inside the true gap may be missed. The edges' error also passes into the formation energies of charged states, and of those with a shallow or localised carrier."]}, "run_times": {"this_property": ["Our DFT code, r²SCAN single point (40 atoms, 3×3×3 k-mesh): 16 s on 4 vCPUs (AMD EPYC 9R45).", "Our DFT code, HSE06 single point with band energies (40 atoms, 18 k-points, bands at 1 k-point): 4.1 min on 16 vCPUs (AMD EPYC).", "Our DFT code, r²SCAN single point with band energies (40 atoms, 48 k-points, bands at 4 k-points): 19 s on 16 vCPUs (AMD EPYC).", "Our DFT code, r²SCAN DFPT Γ-point phonons, permittivity and Born charges with their ground state (40 atoms, 3×3×3 k-mesh, further k-points of its own for the field's response): 4.3 min on 16 vCPUs (AMD EPYC).", "pydefect, finite-size charge corrections, 27 runs: 2 to 4 s each on 4 vCPUs (AMD EPYC), summing to 77 s.", "Its runs, timed or not, include those on the perfect crystal, and any on an element, but not those behind its hull of competing phases."]}}